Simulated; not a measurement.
{"formula": "NiAuS2", "space_group": "R-3m", "property": "plasma frequency and Fermi velocity", "method": {"name": "r²SCAN", "program": "The DFT code and BoltzTraP2 26.3.1", "known_error": "In our tests on 28 metals, its plasma frequencies missed the measured ones by 13% in the median and were mostly too high, most of all in the magnets Fe and FeSn, at 1.7 and 2.6 times the measured."}, "notes": ["BoltzTraP2 interpolated the bands from 165 irreducible k-points. The sums over the Fermi surface are at 300 K, without spin–orbit coupling. The plasma frequency is Drude's, unscreened. All electrons are taken to have one mean free path λ, which isn't calculated. Correlations that make electrons heavier are left out.", "These are the figures of the magnetic order that is given, and can change much with that order.", "The remaining notes are on the crystal's structure and ground state.", "Without a U, r²SCAN can turn an insulating sulfide or selenide with moments into a metal, as r²SCAN did GaV₄S₈ in our tests, though most such metals had no gap in HSE06 either.", "r²SCAN can give a metal moments that are too large, or that the real one lacks, and can choose the wrong order."], "caution": "The crystal's structure or ground state is in some doubt; see the notes after the results.", "structure": {"cell": {"a": 3.41, "c": 20.977}, "sites": [["Ni", "3a", 0, 0, 0], ["Au", "3b", 0, 0, 0.5], ["S", "6c", 0, 0, 0.3904]], "relaxed_in": "r²SCAN", "starting_structure": "a calculated one from the Alexandria database"}, "values": {"plasma_frequency_eV": 2.37, "rms_fermi_velocity_1e5_m_per_s": 3.06, "resistivity_times_mean_free_path_1e-16_ohm_m2": 32.0, "lowest_plasma_frequency_eV": 1.03, "highest_plasma_frequency_eV": 2.81, "resistivity_times_mean_free_path_along_best_axis_1e-16_ohm_m2": 23.4, "resistivity_times_mean_free_path_along_worst_axis_1e-16_ohm_m2": 119}, "ground_state": {"method": "r²SCAN", "program": "dft", "energy_above_hull_meV_per_atom": 0, "magnetic_order": "antiferromagnetic"}, "notes_on_the_results": {"notes": ["The plasma frequency is 2.81 eV in the ab plane and 1.03 along c, with a root mean square of 2.37. On their own k-mesh, these sums have 0.40 states per eV and atom at the Fermi level.", "The resistivity times λ is 23.4 × 10⁻¹⁶ Ω m² in the ab plane and 119 along c, with a harmonic mean of 32.0.", "The remaining notes are on the crystal's structure and ground state.", "The Ni ions lie on a symmetry axis and, by a rough count from the net moment, may have their d level partly filled, and no run started from a Jahn–Teller distortion that alternates from ion to ion. So r²SCAN could have missed a gap that needs such a distortion, or an order of the orbitals or charges."]}, "run_times": {"this_property": ["r²SCAN single point with band energies, 3 runs (8 atoms, 1,600 k-points, spin-polarised): from 18 s (bands at 72 k-points) to 31 s (bands at 320 k-points) on 16 vCPUs (AMD EPYC), summing to 72 s.", "BoltzTraP2, band interpolation and Boltzmann transport, 2 runs (8 atoms, 8 bands): 3 s (72 irreducible k-points) and 4 s (165 irreducible k-points) on 4 vCPUs (Intel Xeon).", "Together these used 20 vCPU-minutes."]}}